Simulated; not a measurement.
{"formula": "Li2ZnSiO4", "space_group": "P2_1/c", "property": "lattice thermal conductivity", "of": {"temperature_K": 300}, "method": {"name": "the phonons' Boltzmann equation with three-phonon, four-phonon and isotope scattering, and wave-like tunnelling between branches, on forces from r²SCAN", "program": "The DFT code, phono3py 4.13 and FourPhonon 1.3, with our own scripts for the force constants", "known_error": "In our test of r²SCAN near 300 K on 44 crystals that are bonded in three dimensions, it lay typically 13% above single crystals' measured values and 50% above polycrystals', and one in ten was off by a factor of 2."}, "notes": ["The crystal is taken as perfectly ordered, and any mixing of its elements on one kind of site, as in a solid solution, would usually lower the conductivity, and greatly if their masses differ widely.", "The conductivity is a mean over directions, for the perfect lattice as it is at 0 K, whether or not that survives to this temperature.", "The force constants were fitted to the forces in 70 randomly displaced supercells, with Born charges found by perturbation theory with r²SCAN.", "The strongest bonds set the cubic forces' share, which says little of a loosely held atom.", "The carriers' medians are weighted by the heat that each mode carries, and that of the free path needn't be the product of the other two. These medians follow whichever modes still carry the heat, so more scattering can raise them.", "Branches are counted from the lowest at each wavevector.", "The phonons' mesh has 135 wavevectors, and a listed mode's share of the heat is that of all its equivalent wavevectors together. The modes nearest Γ also stand for the longer waves that the mesh misses, so their shares, and those of the lowest frequencies, depend on the mesh.", "Tunnelling between branches is in the conductivity, and is left out of the shares of the heat and of the medians.", "Wavevectors q are in the reciprocal axes of the conventional cell.", "The remaining notes are on the crystal's structure and ground state.", "A real form can lie above another if it is made at high pressure or temperature. DFT can also misrank two forms, as r²SCAN puts rutile above anatase, and hcp Co above bcc.", "The gap in r²SCAN is typically 20 to 30% too narrow, by our tests."], "caution": "The crystal's structure or ground state is in some doubt; see the notes after the results.", "values": {"conductivity_W_per_m_K": 9.8, "conductivity_by_axis_W_per_m_K": {"a": 10, "b": 8.6, "c": 10}, "isotopically_pure_conductivity_W_per_m_K": 10, "conductivity_in_100_nm_grains_W_per_m_K": 5.2, "conductivity_by_axis_within_one_100_nm_grain_W_per_m_K": {"a": 5.5, "b": 4.7, "c": 5.3}, "frequency_below_which_heat_is_carried_in_100_nm_grains_cm-1": {"50%": 81, "90%": 189}, "percent_of_heat_by_the_lowest_three_branches_in_100_nm_grains": 63, "lattice_thermal_diffusivity_mm2_per_s": 3.6, "isochoric_heat_capacity_MJ_per_m3_K": 2.73, "heat_carriers": {"median_free_path_nm": 93, "median_speed_km_per_s": 3.5, "median_lifetime_ps": 24, "percent_of_heat_capacity_that_carries_half_the_heat": 0.54}, "frequency_below_which_heat_is_carried_cm-1": {"50%": 65, "90%": 131}, "percent_of_heat_by_frequency_cm-1": {"0 to 40": 18, "40 to 60": 29, "60 to 80": 20, "80 to 100": 17, "100 to 120": 4, "120 to 140": 2, "140 to 160": 2, "160 to 180": 1, "180 to 200": 1, "over 200": 4}, "percent_of_heat_by_branch": {"1": 31, "2": 34, "3": 13, "4": 5, "5": 5, "6": 1, "7 to 96": 12}, "modes_that_carry_the_most_heat": [{"branch": 2, "at": "q = (0, 0, 1/5)", "equivalent_wavevectors": 2, "frequency_cm-1": 44, "speed_km_per_s": 4.0, "lifetime_ps": 77, "percent_of_heat": 4.2}, {"branch": 1, "at": "q = (0, 0, 1/5)", "equivalent_wavevectors": 2, "frequency_cm-1": 42, "speed_km_per_s": 3.9, "lifetime_ps": 72, "percent_of_heat": 3.8}, {"branch": 1, "at": "q = (0, 1/3, 0)", "equivalent_wavevectors": 2, "frequency_cm-1": 38, "speed_km_per_s": 3.5, "lifetime_ps": 68, "percent_of_heat": 3.7}, {"branch": 2, "at": "q = (1/9, 0, 0)", "equivalent_wavevectors": 2, "frequency_cm-1": 36, "speed_km_per_s": 3.7, "lifetime_ps": 74, "percent_of_heat": 3.5}, {"branch": 2, "at": "q = (0, 1/3, 0)", "equivalent_wavevectors": 2, "frequency_cm-1": 39, "speed_km_per_s": 3.7, "lifetime_ps": 58, "percent_of_heat": 3.5}, {"branch": 3, "at": "q = (1/9, 0, 0)", "equivalent_wavevectors": 2, "frequency_cm-1": 66, "speed_km_per_s": 6.6, "lifetime_ps": 24, "percent_of_heat": 3.5}, {"branch": 1, "at": "q = (1/9, 1/3, −1/5)", "equivalent_wavevectors": 4, "frequency_cm-1": 49, "speed_km_per_s": 3.6, "lifetime_ps": 39, "percent_of_heat": 3.3}, {"branch": 3, "at": "q = (1/9, 0, −1/5)", "equivalent_wavevectors": 2, "frequency_cm-1": 57, "speed_km_per_s": 6.1, "lifetime_ps": 28, "percent_of_heat": 3.3}], "heat_capacity_weighted_anharmonic_linewidth_percent_of_frequency": 1.6, "cubic_forces_at_classical_thermal_displacements_percent_of_harmonic": 16, "four_phonon_percent_of_heat_carrying_phonons_scattering": 5, "tunnelling_percent_of_conductivity": 4}, "structure": {"cell": {"a": 5.023, "b": 10.603, "c": 7.97, "beta": 128.45}, "sites": [["Li", "4e", 0.0388, 0.0761, 0.2405], ["Li", "4e", 0.1843, 0.1634, 0.9944], ["Zn", "4e", 0.3099, 0.665, 0.0003], ["Si", "4e", 0.4345, 0.0874, 0.7471], ["O", "4e", 0.1075, 0.0893, 0.7466], ["O", "4e", 0.2443, 0.6604, 0.5388], ["O", "4e", 0.3252, 0.16, 0.5309], ["O", "4e", 0.4489, 0.0574, 0.2453]], "relaxed_in": "r²SCAN", "starting_structure": "a calculated one from the Materials Project"}, "ground_state": {"method": "r²SCAN", "program": "dft", "energy_above_hull_meV_per_atom": 6, "magnetic_order": "none"}, "notes_on_the_results": {"notes": ["The conductivity would be 5% higher without four-phonon scattering, and unchanged in the relaxation-time approximation.", "Our own correction for the longest sound waves, which phono3py's mesh samples poorly, gives 21% of the conductivity.", "The grains' walls are taken to scatter every phonon. The conductivity in grains includes 0.40 W/(m K) of tunnelling, which was calculated again with the walls' scattering added to the modes' widths. The values by axis within one grain include tunnelling.", "Tunnelling isn't calculated again for the mean values without four-phonon scattering and with one isotope of each element, but is held at 0.40 W/(m K).", "By the fitted force constants, the lowest optical mode at Γ is 89 cm⁻¹, with 44% of its kinetic energy on Zn, 34% on O and 15% on Si; and the lowest mode of the waves that double the cell, at q = (0, 1/2, 0), is 56 cm⁻¹, moving the atoms mostly along c, with 43% of its kinetic energy on Zn, 35% on O and 15% on Si. A mode can be low because its atoms are heavy, so these shares needn't show which atom is held most loosely.", "A separate calculation of its harmonic spectrum, by frozen waves, found no imaginary mode at its own wavevectors.", "The remaining notes are on the crystal's structure and ground state.", "The crystal lies 6 meV per atom above another structure of this formula, one from OQMD in space group Pc."]}, "run_times": {"this_property": ["Drawing of randomly displaced supercells: 4 s on 4 vCPUs (AMD EPYC).", "r²SCAN single point, 66 runs: from 4 s (160 atoms, 1 k-point) to 21 s (160 atoms, 6 k-points) on 16 vCPUs (AMD EPYC), summing to 11 min.", "r²SCAN single point, 8 runs: from 18 s to 25 s (both of those: 96 atoms, 2 k-points) on 4 vCPUs (Intel Xeon), summing to 2.9 min.", "r²SCAN DFPT permittivity and Born charges with their ground state (32 atoms, 36 k-points, further k-points of its own for the field's response): 14 s on 16 vCPUs (AMD EPYC).", "phono3py and FourPhonon, phonon Boltzmann transport with three-phonon scattering and randomly sampled four-phonon processes, after a fit of force constants to given forces (32 atoms, 135 three-phonon q-points): 9.5 min on 16 vCPUs (AMD EPYC).", "Together these used 5.8 vCPU-hours."]}}